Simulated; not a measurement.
{"subject": "Diffusion of one Mg adatom at an A step (with a square microfacet) of Pd(111)", "series": ["Adatoms at an A step (with a square microfacet) of Pd(111), in which the adatom changes", "Mg adatoms at an A step (with a square microfacet) of metals' close-packed faces, in which the substrate's metal changes"], "substrate": "The cell has Pd₈₀ and one adatom, in 10.96 × 11.30 Å at 90°, and is 24.4 Å high. It was cut from the fcc crystal (a = 3.875 Å in PBEsol), with close-packed rows along x, and its lowest 40 atoms are held. The slab is the vicinal (3 2 2) face, whose straight steps have no kinks and lie only four or five rows apart. The clean slab was relaxed in each semilocal method, also from one random shake, which found nothing lower by over 0.02 eV. No other reconstruction was tried, whatever the real face does.", "method": {"PBEsol": "Plane-wave PAW in the DFT code, with a cutoff of 420 eV (the middle of a smooth one), 3 × 3 k-points centred on Γ, Gaussian smearing of 0.15 eV extrapolated to zero, and a dipole correction. Sites and saddles were run without spin, unless a test of each found a lower magnetic state. Each site and saddle is converged to 0.03 eV/Å on DFT's own forces, and each saddle's DFT curvature along its path is negative or nearly zero, unless a doubt says otherwise. Forces had an SCF tolerance of 1e-6 eV an atom, which is looser than the default. Each energy had the default, and the program's search for lower electronic states. In a magnetic slab that search keeps the order of the slab's moments.", "r²SCAN+rVV10": "Converged in the same way at its own lattice constant (+0.4%), with a cutoff of 450 eV. PBEsol's points didn't give its barriers, so it had a search of its own, from those paths.", "RPBE": "Converged in the same way at its own lattice constant (+2.7%), with a cutoff of 420 eV. Its points began at PBEsol's, and it had no search of its own for other sites or paths.", "search": "The learned potential PET-MAD-S v1.6.0 and then PET-OMAD-S v1.0.0, corrected to this case's 37 PBEsol points, proposed the structures. From 19 unlike places it found 6 sites and traced 4 paths between sites, and 3 exchanges with one surface atom, of which DFT followed the lowest if it came within about 0.6 eV of the hops. Every energy here is DFT's, but which sites a saddle joins, and the stability of each point in other directions, rest on that corrected potential.", "left_out": "The energies have no zero-point or thermal part, and no spin–orbit coupling. The cell is neutral, and the surface has no defects but those named."}, "known_errors": ["Against 5 measured barriers along steps, r²SCAN+rVV10's median error is 35% (0.27 eV), and against 10 measured Ehrlich–Schwoebel barriers it is 0.15 eV (120% of their mean size), with 0.68 eV the worst. PBEsol's are 39% and 136%, and RPBE's 30% and 98%. Always guessing the median measured value would err by 18% and 0.05 eV (44%), so both miss our marks. It was noticed afterwards that one measured descent probably counts from a trap at the step's brink. Counted so, r²SCAN+rVV10's median error falls to 0.10 eV (85%), which still misses. Real steps have kinks, at which descent can be easier. On flat faces, mostly of metals, r²SCAN+rVV10's barriers have a median error of 26% against 87 measurements, which misses our mark of 20%.", "Against 26 measured adsorption energies of metal atoms, nearly all on metals, r²SCAN+rVV10's median error is 26% (0.53 eV; always guessing the measured median gives 15%), and it binds too strongly in 21. That misses our mark of 10%.", "A harder search from other starts, begun on another potential, was made for 7 random cases of this sort (1 slower one had not ended, and may do worse). It changed none of 27 barriers by over 0.03 eV, and 1 more had a value in only one of the searches. Rearranged structures are only met by chance, and it met one over 0.1 eV below the usual search's lowest in none of those cases.", "In 4 random cases at steps, one more layer with a finer k-mesh and more vacuum changed barriers by a mean of 0.02 eV (4% of their mean size) and at most 0.05 eV, and adsorption energies by a mean of 0.01 eV (1% or less of their mean size) and at most 0.01 eV. It changed one case's Ehrlich–Schwoebel barriers by more, from +0.09 to -0.06 eV by a hop, and from -0.07 to -0.16 by exchange. Wider terraces weren't tried. "], "meanings": "An adsorption energy is from the clean slab and the free atom, and is negative where the atom binds. The terrace's hop runs along the step, between the first and second rows behind the edge's own. A barrier for descending counts from the lowest site at the brink, or from the terrace's if the brink has none. An Ehrlich–Schwoebel barrier is the descent's saddle less that of the terrace's hop. In an exchange the adatom takes the place of an atom of the edge, and pushes it out to the step's foot. Exchange on the terrace and along the foot isn't covered, though on some (100) faces it is the terrace's easier move.", "doubts": ["Some of these results are doubtful; see the notes after them."], "energies_eV": {"barrier for hopping on the terrace": {"PBEsol": 0.079, "r²SCAN+rVV10": 0.079, "RPBE": 0.072}, "barrier for hopping along the step's foot": {"PBEsol": 0.319, "r²SCAN+rVV10": 0.308, "RPBE": 0.317}, "barrier for descending by a hop": {"PBEsol": 0.531, "r²SCAN+rVV10": 0.553, "RPBE": 0.482}, "Ehrlich–Schwoebel barrier, by a hop": {"PBEsol": 0.552, "r²SCAN+rVV10": 0.598, "RPBE": 0.493}, "barrier for descending by exchange": {"PBEsol": 0.534, "r²SCAN+rVV10": 0.468, "RPBE": 0.341}, "Ehrlich–Schwoebel barrier, by exchange": {"PBEsol": 0.555, "r²SCAN+rVV10": 0.513, "RPBE": 0.352}, "energy at the step's foot, from the terrace": {"PBEsol": -0.827, "r²SCAN+rVV10": -0.818, "RPBE": -0.763}, "adsorption energy at the step's foot": {"PBEsol": -3.772, "r²SCAN+rVV10": -3.799, "RPBE": -2.999}}, "agreement_between_methods": ["The barrier for hopping along the step's foot spans 0.011 eV among these 3 methods, or 3% of their mean size.", "The adsorption energy at the step's foot spans 0.800 eV among these 3 methods, or 23% of their mean size.", "Of descent by a hop and descent by exchange, descent by exchange is lower in r²SCAN+rVV10 and RPBE, while the two lie within 0.02 eV in PBEsol.", "They agree on the sign of each energy that more than one of them gives."], "rates_per_second": {"about": "At 25, 100, 250 and 400 °C, for crossing one copy of that saddle from the site that its barrier counts from, by transition-state theory with no tunnelling or recrossing. Every method takes PBEsol's prefactors, which treat the adatom alone, on a held slab, as a quantum harmonic oscillator. The prefactors haven't been checked against measurements, and an error of 0.1 eV in a barrier changes a rate 49-fold at 25 °C and 5.6-fold at 400 °C.", "hopping on the terrace": {"prefactor": "3.0e12, 3.0e12, 3.0e12, 3.0e12 (from vibrations of 4.0, 4.1 and 8.6 THz at the site, and 5.3 and 8.7 THz across the saddle)", "note": "The barrier is under 3 kT from 25 °C in RPBE, and from 100 °C in PBEsol and r²SCAN+rVV10. The motion is then no longer by separate hops, and the rate is only a scale.", "PBEsol": "1.4e11, 2.6e11, 5.2e11, 7.6e11", "r²SCAN+rVV10": "1.4e11, 2.6e11, 5.2e11, 7.6e11", "RPBE": "1.8e11, 3.2e11, 6.0e11, 8.6e11", "fastest_over_slowest": "1.3, 1.2, 1.2, 1.1"}, "hopping along the step's foot": {"prefactor": "5.3e12, 5.2e12, 5.2e12, 5.2e12 (from vibrations of 4.7, 5.8 and 7.7 THz at the site, and 4.8 and 8.5 THz across the saddle)", "PBEsol": "2.1e7, 2.6e8, 4.4e9, 2.1e10", "r²SCAN+rVV10": "3.3e7, 3.6e8, 5.6e9, 2.6e10", "RPBE": "2.3e7, 2.7e8, 4.6e9, 2.2e10", "fastest_over_slowest": "1.5, 1.4, 1.3, 1.2"}, "descending by a hop": {"prefactor": "2.8e12, 2.8e12, 2.8e12, 2.8e12 (from vibrations of 3.2, 4.2 and 8.4 THz at the site, and 5.0 and 7.9 THz across the saddle)", "PBEsol": "3.0e3, 1.9e5, 2.2e7, 3.0e8", "r²SCAN+rVV10": "1.3e3, 9.6e4, 1.3e7, 2.0e8", "RPBE": "2.0e4, 8.8e5, 6.4e7, 6.9e8", "fastest_over_slowest": "16, 9.1, 4.8, 3.4"}, "descending by exchange": {"prefactor": "3.0e12, 3.0e12, 3.0e12, 3.0e12 (assumed to be that for hopping on the terrace, so these rates may be tenfold off or more)", "PBEsol": "2.8e3, 1.8e5, 2.1e7, 3.0e8", "r²SCAN+rVV10": "3.7e4, 1.4e6, 9.2e7, 9.3e8", "RPBE": "5.1e6, 7.4e7, 1.5e9, 8.3e9", "fastest_over_slowest": "1.8e3, 4.0e2, 72, 28"}}, "sites_and_saddles_in_PBEsol": {"terrace site": {"nearest_neighbours_A": "1 Pd at 2.52, 2 Pd at 2.53", "distance_beyond_the_edge's_row_A": -3.08, "height_over_the_edge's_row_A": 2.03, "most_displaced_atom_of_the_slab": "Pd, by 0.05 Å", "adatom's_Bader_charge_e": 1.26, "adatom's_Hirshfeld_moment_muB": 0.0, "change_in_the_work_function_eV": -0.79, "atoms_around_the_adatom_A": "Mg 0.00 0.00 0.00; Pd 0.00 1.20 -2.21; Pd 1.41 -1.16 -1.75; Pd -1.41 -1.16 -1.75; Pd -2.74 1.16 -2.18; Pd 2.74 1.16 -2.18; Pd 0.00 -3.43 -1.36; Pd 0.00 -0.86 -4.09"}, "saddle on the terrace": {"energy_over_the_terrace_site_eV": 0.079, "nearest_neighbours_A": "1 Pd at 2.45, 1 Pd at 2.46", "distance_beyond_the_edge's_row_A": -3.48, "height_over_the_edge's_row_A": 2.03, "most_displaced_atom_of_the_slab": "Pd, by 0.11 Å", "adatom's_Bader_charge_e": 1.26, "adatom's_Hirshfeld_moment_muB": 0.0, "change_in_the_work_function_eV": -0.78, "adatom's_rough_share_of_the_motion_along_the_path": 0.97, "atoms_around_the_adatom_A": "Mg 0.00 0.00 0.00; Pd -0.69 -1.61 -1.72; Pd 0.76 0.82 -2.19; Pd -2.00 0.76 -2.04; Pd 2.06 -1.49 -1.60; Pd -0.65 3.07 -2.56; Pd -3.40 -1.53 -1.68; Pd 0.72 -3.84 -1.29; Pd 3.47 0.78 -2.12"}, "site at the brink": {"energy_over_the_terrace_site_eV": 0.1, "nearest_neighbours_A": "2 Pd at 2.51, 1 Pd at 2.59", "distance_beyond_the_edge's_row_A": -1.61, "height_over_the_edge's_row_A": 2.03, "most_displaced_atom_of_the_slab": "Pd, by 0.05 Å", "adatom's_Bader_charge_e": 1.22, "adatom's_Hirshfeld_moment_muB": 0.0, "change_in_the_work_function_eV": -0.81, "atoms_around_the_adatom_A": "Mg 0.00 0.00 0.00; Pd -1.41 0.31 -2.06; Pd 1.41 0.32 -2.06; Pd 0.00 -2.02 -1.63; Pd 0.00 2.59 -2.46; Pd 2.74 -1.99 -1.65; Pd -2.74 -1.99 -1.65"}, "saddle of the descent by a hop": {"energy_over_the_terrace_site_eV": 0.631, "nearest_neighbours_A": "2 Pd at 2.47", "distance_beyond_the_edge's_row_A": 0.93, "height_over_the_edge's_row_A": 1.8, "most_displaced_atom_of_the_slab": "Pd, by 0.06 Å", "adatom's_Bader_charge_e": 1.08, "adatom's_Hirshfeld_moment_muB": 0.0, "change_in_the_work_function_eV": -0.85, "adatom's_rough_share_of_the_motion_along_the_path": 0.97, "atoms_around_the_adatom_A": "Mg 0.00 0.00 0.00; Pd 1.43 0.55 -1.94; Pd -1.43 0.55 -1.94; Pd 0.00 2.83 -2.29; Pd 1.37 -1.57 -3.60; Pd -1.37 -1.57 -3.60"}, "saddle of the descent by exchange": {"energy_over_the_terrace_site_eV": 0.634, "nearest_neighbours_A": "1 Pd at 2.45, 1 Pd at 2.47, 1 Pd at 2.64, 1 Pd at 2.81", "distance_beyond_the_edge's_row_A": -0.72, "height_over_the_edge's_row_A": 1.41, "most_displaced_atom_of_the_slab": "Pd, by 1.22 Å, with its neighbours 1 Mg at 2.45, 1 Pd at 2.49, 1 Pd at 2.57, 1 Pd at 2.76 Å", "adatom's_Bader_charge_e": 1.34, "adatom's_Hirshfeld_moment_muB": 0.0, "change_in_the_work_function_eV": -0.53, "adatom's_rough_share_of_the_motion_along_the_path": 0.34, "atoms_around_the_adatom_A": "Mg 0.00 0.00 0.00; Pd 0.87 -2.03 -1.06; Pd -1.13 1.40 -1.70; Pd 1.65 1.29 -1.61; Pd -2.37 -0.96 -1.17; Pd 3.18 -0.92 -1.16; Pd -1.04 -0.79 -3.41; Pd 1.63 -0.79 -3.41; Pd 0.28 3.60 -2.08"}, "site at the step's foot": {"energy_over_the_terrace_site_eV": -0.827, "nearest_neighbours_A": "2 Pd at 2.59, 1 Pd at 2.68, 2 Pd at 2.70", "distance_beyond_the_edge's_row_A": 2.36, "height_over_the_edge's_row_A": -0.02, "most_displaced_atom_of_the_slab": "Pd, by 0.06 Å", "adatom's_Bader_charge_e": 1.41, "adatom's_Hirshfeld_moment_muB": 0.0, "change_in_the_work_function_eV": -0.38, "atoms_around_the_adatom_A": "Mg 0.00 0.00 0.00; Pd -1.41 0.20 -2.16; Pd 1.42 0.20 -2.16; Pd 0.00 -2.11 -1.66; Pd -1.38 2.29 -0.41; Pd 1.38 2.29 -0.41; Pd 0.00 2.53 -2.71; Pd -2.74 -2.11 -1.70; Pd 2.74 -2.11 -1.69"}, "saddle along the step's foot": {"energy_over_the_terrace_site_eV": -0.508, "nearest_neighbours_A": "1 Pd at 2.45, 2 Pd at 2.72, 1 Pd at 2.73", "distance_beyond_the_edge's_row_A": 2.84, "height_over_the_edge's_row_A": -0.06, "most_displaced_atom_of_the_slab": "Pd, by 0.18 Å", "adatom's_Bader_charge_e": 1.36, "adatom's_Hirshfeld_moment_muB": 0.0, "change_in_the_work_function_eV": -0.44, "adatom's_rough_share_of_the_motion_along_the_path": 0.97, "atoms_around_the_adatom_A": "Mg 0.00 0.00 0.00; Pd -0.01 0.72 -2.34; Pd 1.37 -1.63 -1.70; Pd -1.38 -1.63 -1.70; Pd 0.00 2.69 -0.47; Pd 2.74 0.67 -2.14; Pd -2.75 0.67 -2.14; Pd 2.73 2.75 -0.48; Pd -2.74 2.75 -0.48; Pd 0.00 -3.94 -1.30"}}, "clean_surface": {"work_function_eV": {"PBEsol": 5.22, "r²SCAN+rVV10": 5.1, "RPBE": 4.89}, "largest_Hirshfeld_moment_of_an_atom_muB": {"PBEsol": 0.0, "r²SCAN+rVV10": 0.48, "RPBE": 0.37}}, "free_atom": {"moment_muB": {"PBEsol": 0.0, "r²SCAN+rVV10": 0.0, "RPBE": 0.0}}, "notes_on_the_results": {"doubts": ["The clean slab is magnetic in r²SCAN+rVV10 (up to 0.48 μB on an atom) and RPBE (up to 0.37 μB on an atom), but not in PBEsol. That magnetism may be an error of the functional, which its values then carry."]}, "run_times": ["r²SCAN+rVV10 relaxation of a bulk metal in the DFT code (1 atoms): 9 s on 8 vCPUs (AMD EPYC).", "r²SCAN+rVV10 relaxation of a clean slab (80 atoms): 2,208 s on 16 vCPUs (AMD EPYC).", "PBEsol relaxation of a bulk metal in the DFT code (1 atoms): 7 s on 8 vCPUs (AMD EPYC).", "PBEsol relaxation of a clean slab, 2 runs (80 atoms): 190 to 697 s each on 16 vCPUs (Intel Xeon).", "search for sites and paths on the learned potential PET-MAD-S v1.6.0 (81 atoms): 212 s on 8 vCPUs (Intel Xeon).", "PBEsol single points that steer the search in the DFT code, 4 runs (81 atoms): 11 to 20 s each on one H100.", "search for sites and paths on the learned potential PET-OMAD-S v1.0.0, corrected to the DFT points so far, 6 runs (81 atoms): 107 to 257 s each on 8 vCPUs (AMD EPYC, Intel Xeon).", "PBEsol points that settle a minimum, and its search for lower states, in the DFT code, 3 runs (81 atoms): 31 to 36 s each on one H100.", "PBEsol points that settle a saddle, and its search for lower states, in the DFT code, 4 runs (81 atoms): 35 to 76 s each on one H100.", "PBEsol single point of a clean slab, with the search for lower states, in the DFT code (80 atoms): 1,566 s on 16 vCPUs (Intel Xeon).", "PBEsol states of a free atom in the DFT code (1 atoms): 6 s on 8 vCPUs (AMD EPYC).", "PBEsol single points for the adatom's vibrations in the DFT code, 6 runs (81 atoms): 19 to 31 s each on one H100.", "r²SCAN+rVV10 single point of a clean slab, with the search for lower states, in the DFT code (80 atoms): 817 s on 16 vCPUs (Intel Xeon 6975P-C).", "r²SCAN+rVV10 states of a free atom in the DFT code (1 atoms): 36 s on 8 vCPUs (AMD EPYC).", "r²SCAN+rVV10 points that settle a minimum, and its search for lower states, in the DFT code, 4 runs (81 atoms): 34 to 43 s each on one H100.", "r²SCAN+rVV10 points that settle a saddle, and its search for lower states, in the DFT code, 5 runs (81 atoms): 41 to 153 s each on one H100.", "r²SCAN+rVV10 single points that steer the search in the DFT code, 2 runs (81 atoms): 15 to 21 s each on one H100.", "RPBE relaxation of a bulk metal in the DFT code (1 atoms): 12 s on 8 vCPUs (AMD EPYC).", "RPBE relaxation of a clean slab, 2 runs (80 atoms): 157 to 721 s each on 16 vCPUs (AMD EPYC 9755).", "RPBE single point of a clean slab, with the search for lower states, in the DFT code (80 atoms): 716 s on 16 vCPUs (AMD EPYC 9755).", "RPBE states of a free atom in the DFT code (1 atoms): 7 s on 8 vCPUs (AMD EPYC).", "RPBE points that settle a minimum, and its search for lower states, in the DFT code, 3 runs (81 atoms): 36 to 61 s each on one H100.", "RPBE points that settle a saddle, and its search for lower states, in the DFT code, 4 runs (81 atoms): 41 to 112 s each on one H100."]}